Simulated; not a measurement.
{"formula": "Sc2Ni4P3", "space_group": "P-62m", "property": "relaxed structure and formation energy", "method": {"name": "r²SCAN", "program": "dft", "known_error": "On compounds other than oxides and halides in our tests, it missed measured formation enthalpies by 0.06 eV per atom and volumes by 1.6% on average. Its competing phases and elements may have used any of our builds. Put on one zero, their energies agreed within 0.13 meV per atom in nine of ten, but about one magnetic run in fifty ended in another state."}, "notes": ["A learned potential took the relaxation's first steps, and DFT finished it. No distortion of lower symmetry was looked for, except any that an order of spins or orbitals brings, so the crystal may be unstable against one.", "The hull is built from a list of measured and predicted phases of these elements, in the same method. Most of those were relaxed by a learned potential and then loosely by DFT, which in a few left the potential's cell as it was.", "In our tests the cohesive energies of 22 transition metals missed by 0.4 eV per atom on average, and a compound carries its elements' errors in proportion.", "The states at the Fermi level are averaged over about 0.1 eV.", "A label such as Sc1 counts that element's sites, in the structure's order.", "The formation energy is relative to hcp Sc (ferromagnetic in r²SCAN, unlike the real metal; the moments lower that metal by about 40 meV per Sc atom), ferromagnetic fcc Ni and black P (measured enthalpies usually start from red P or else from white P, which lies higher).", "Our list of phases has no other structure of this formula, so none was compared."], "values": {"formation_energy_eV_per_atom": -1.089, "energy_above_hull_meV_per_atom": 0, "cohesive_energy_eV_per_atom": 5.18, "band_gap_eV": 0.0, "states_at_fermi_level_per_eV_per_atom": 0.42, "unenhanced_sommerfeld_coefficient_mJ_per_K2_per_mol_of_atoms": 0.99, "density_g_per_cm3": 5.95, "volume_Å3_per_atom": 12.96, "magnetic_order": "none", "dimensions_of_bonding": 3, "is_polar": false, "nearest_neighbours_Å": {"Ni–P": 2.13, "Sc–P": 2.55}, "neighbours": {"Sc1": "6 P at 2.80 Å, 9 Ni (6 at 3.01 and 3 at 3.05 Å) and 3 Sc at 3.57 Å [ScP₆ trigonal prism]", "Sc2": "5 P (1 at 2.55 and 4 at 2.64 Å), 8 Ni (2 at 2.70, 2 at 2.71 and 4 at 2.81 Å) and 2 Sc at 3.57 Å [1 more P at 3.20 Å]", "Sc3": "6 P (2 at 2.75 and 4 at 2.83 Å) and 10 Ni at 2.85 to 3.20 Å [ScP₆ trigonal prism]", "Ni1": "3 P at 2.13 Å and 6 Sc at 2.85 Å [NiP₃ trigonal plane]", "Ni2 and Ni3": "4 P at 2.18 to 2.33 Å, 4 Ni at 2.61 to 2.67 Å and 4 Sc at 2.70 to 3.05 Å [NiP₄ tetrahedron, angles 103 to 113°]", "Ni4": "4 P (1 at 2.24, 1 at 2.29 and 2 at 2.42 Å), 3 Ni (1 at 2.60 and 2 at 2.61 Å) and 5 Sc (2 at 2.81, 2 at 3.01 and 1 at 3.20 Å) [NiP₄ tetrahedron, angles 99 to 118°]", "P1": "5 Ni (1 at 2.13, 2 at 2.20 and 2 at 2.33 Å) and 4 Sc at 2.83 Å", "P2": "6 Ni (2 at 2.18 and 4 at 2.42 Å) and 3 Sc (1 at 2.55 and 2 at 2.75 Å)", "P3": "5 Ni at 2.24 to 2.31 Å and 4 Sc (2 at 2.64 and 2 at 2.80 Å)"}, "lowest_mixture_of_other_formulas": [{"formula": "ScNi3P2", "space_group": "C2/m", "share_of_atoms": 0.667, "formation_energy_eV_per_atom": -0.951, "structure_is_from": "Alexandria"}, {"formula": "ScNiP", "space_group": "Pnma", "share_of_atoms": 0.333, "formation_energy_eV_per_atom": -1.281, "structure_is_from": "the Materials Project"}], "energy_above_that_mixture_meV_per_atom": -28}, "structure": {"cell": {"a": 12.1, "c": 3.678}, "sites": [["Sc", "2c", "1/3", "2/3", 0], ["Sc", "3f", 0.4401, 0, 0], ["Sc", "3g", 0.8198, 0, 0.5], ["Ni", "1a", 0, 0, 0], ["Ni", "3g", 0.2755, 0, 0.5], ["Ni", "6j", 0.1839, 0.3754, 0], ["Ni", "6k", 0.1243, 0.6408, 0.5], ["P", "3f", 0.1756, 0, 0], ["P", "3f", 0.6509, 0, 0], ["P", "6k", 0.1729, 0.4803, 0.5]], "relaxed_in": "r²SCAN", "before_relaxation": {"source": "a calculated one from the Materials Cloud three-dimensional crystals database, as copied in the data set Massive Atomic Diversity", "space_group": "P-62m", "cell": {"a": 12.035, "c": 3.656}, "sites": [["Sc", "2c", "1/3", "2/3", 0], ["Sc", "3f", 0.4408, 0, 0], ["Sc", "3g", 0.8195, 0, 0.5], ["Ni", "1a", 0, 0, 0], ["Ni", "3g", 0.2761, 0, 0.5], ["Ni", "6j", 0.1835, 0.3759, 0], ["Ni", "6k", 0.1237, 0.6419, 0.5], ["P", "3f", 0.1758, 0, 0], ["P", "3f", 0.6511, 0, 0], ["P", "6k", 0.1725, 0.4814, 0.5]]}}, "notes_on_the_results": {"notes": ["Through its 6 P, Sc1 shares faces with 2 Sc, edges with 3 Sc and 9 Ni, and corners with 6 Sc (Sc–P–Sc 140°) and 12 Ni. Through its 5 P, Sc2 shares edges with 4 Sc and 8 Ni, and corners with 6 Sc (Sc–P–Sc 138 to 140°) and 10 Ni. Through its 6 P, Sc3 shares faces with 2 Sc, edges with 2 Sc and 10 Ni, and corners with 6 Sc (Sc–P–Sc 137 to 138°) and 12 Ni. Through its 3 to 4 P, each Ni shares edges with 4 to 6 Sc and 0 to 4 Ni, and corners with 0 to 8 Sc and 8 to 12 Ni (Ni–P–Ni 99 to 138°).", "No lower state came from starting with parallel or opposed spins."]}, "run_times": {"relaxation_and_ground_state": ["The learned potential PET-OMat, first guess at the structure, which DFT may not use (36 atoms): 10 s on 4 vCPUs (AMD EPYC).", "r²SCAN single point, 2 runs (36 atoms): 73 s (90 k-points, light settings) and 76 s (24 k-points, spin-polarised) on 4 vCPUs (AMD EPYC).", "r²SCAN single point, 10 runs: from 42 s (36 atoms, 224 k-points) to 2.5 min (72 atoms, 45 k-points, spin-polarised, light settings) on 16 vCPUs (AMD EPYC), summing to 10 min.", "r²SCAN relaxation (36 atoms, 90 k-points, 5 steps): 51 s on 16 vCPUs (AMD EPYC).", "r²SCAN single point with band energies (36 atoms, 176 k-points, bands at 70 k-points): 80 s on 16 vCPUs (AMD EPYC).", "Together these used 3.5 vCPU-hours."]}}